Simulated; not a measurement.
{"formula": "TaV2O6", "space_group": "P4_2/mnm", "property": "surface energy and work function", "of": {"face": "(1 1 0)", "termination": "3 O, with Ta2V4O6 at 1.30 Å beneath it as cut"}, "method": {"name": "r²SCAN on a slab", "program": "dft", "known_error": "In our r²SCAN tests on four faces of Fe and Ni, work functions were 0.25 to 1.0 eV too low, and Fe's mean surface energy matched measurement; other magnets' are untested."}, "notes": ["The slab was started in the crystal's magnetic order, and no other was tried at the face.", "The surface stress is rough: in our test on one face of a metal, it went from 0.8 to 1.9 N/m with the mesh and the thickness.", "The moments are sizes, for each element's outermost atoms, however deep those lie. Each is within a sphere whose radius is about 0.4 of its atom's shortest bond, so a change in that bond at the face changes the value by that alone.", "The cut breaks 6.9 V–O (1.94 Å) and 3.4 Ta–O (1.98 Å) bonds per nm², for the two new faces together.", "The slab's atoms weren't shaken in DFT, so any distortion that orders the orbitals at the face may have been missed. In our tests with a U on six faces whose ions have a choice of orbitals, shaking lowered two surface energies, by 12 and 23%.", "The slab is bare and stoichiometric. A learned potential (PET-OMat) chose its cut and starting positions, from which r²SCAN relaxed it, with its middle held. A reconstruction may have been missed, and no other thickness was tried.", "The values leave out spin–orbit coupling.", "The remaining notes are on the crystal's structure and ground state.", "Without a U, r²SCAN can turn an insulating oxide or halide with moments into a metal.", "r²SCAN can give a metal moments that are too large, or that the real one lacks, and can choose the wrong order."], "caution": "Some of these results are doubtful; see the notes after them.", "structure": {"cell": {"a": 4.591, "c": 8.991}, "sites": [["Ta", "2a", 0, 0, 0], ["V", "4e", 0, 0, 0.333], ["O", "4f", 0.3055, 0.3055, 0], ["O", "8j", 0.298, 0.298, 0.3335]], "relaxed_in": "r²SCAN", "starting_structure": "a calculated one from the Alexandria database", "slab": {"atoms": 72, "thickness_A": 13.0, "surface_cell": {"a": 6.49, "b": 8.99, "gamma": 90.0}}}, "values": {"surface_energy_J_per_m2": 0.87, "work_function_eV": 5.12, "tensile_surface_stress_averaged_over_directions_N_per_m": 1.2, "outer_atoms_move_out_from_slab_middle_A": {"O": -0.06}, "moment_within_spheres_of_topmost_atoms_μB": {"V": {"least": 0.74, "greatest": 1.27}}, "their_moment_within_spheres_in_the_crystal_μB": {"V": 1.2}}, "ground_state": {"method": "r²SCAN", "program": "dft", "energy_above_hull_meV_per_atom": 8, "magnetic_order": "ferromagnetic"}, "notes_on_the_results": {"notes": ["Relaxed in a learned potential, the crystal itself gains a little by distorting, which may have lowered this surface energy by up to 0.06 J/m².", "In r²SCAN+U (U = 1 eV on V) the crystal has a gap of 0.38 eV. Here it's relaxed and cut without the U, which our slabs keep only for closed shells, or for magnets with a clear gap. The slab's d or f electrons may still have settled in other orbitals than the crystal's, which isn't checked directly."]}, "run_times": {"this_property": ["The learned potential PET-OMat, first guess at the structure, which DFT may not use (18 atoms): 12 s on 4 vCPUs (AMD EPYC).", "The learned potential PET-OMat, screening and relaxations of candidate slabs, 4 runs: from 49 s (at most 96 atoms, 1 face) to 3.7 min (at most 168 atoms, 2 faces) on 16 vCPUs, summing to 9.6 min.", "r²SCAN relaxation in a fixed cell, 3 runs (spin-polarised, cell with vacuum): from 63 s (36 atoms, 64 k-points, 9 steps) to 3.2 min (72 atoms, 30 k-points, 9 steps) on 16 vCPUs (AMD EPYC), summing to 6.7 min.", "r²SCAN single point, 6 runs (spin-polarised): from 28 s (18 atoms, 1,152 k-points) to 2.8 min (54 atoms, 84 k-points, cell with vacuum) on 16 vCPUs (AMD EPYC), summing to 8.2 min.", "Together these used 6.6 vCPU-hours.", "These runs were for 3 cuts of its faces together."]}}